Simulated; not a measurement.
{"material": "amorphous Mg₀.₆La₀.₄O₁.₂ on monolayer MoS₂", "family": "amorphous insulators on monolayer channels", "design": {"channel": "MoS2", "host": "Mg", "guest": "La", "share": 0.4, "nitrogen": 0}, "what": "one periodic stack of amorphous Mg₀.₆La₀.₄O₁.₂ and monolayer MoS₂, with two interfaces", "formula": "La22Mg33Mo12H8O70S24", "method": "A stack is periodic, with one perfect trigonal prismatic sheet of 12 formula units between the two faces of a film of the insulator. The film was melted and quenched alone by the learned potential PET-MAD, with every mass set to 25 u, and four hydrogens on each face, which extra anions balance (two H₂O in an oxide). Restraints kept it within 21 Å, the anions apart, and each hydrogen on an anion near its face. That potential, with D3's dispersion, laid the sheet on the film and set the stack's height. Then r²SCAN+rVV10 relaxed its atoms for up to about eight steps at Γ, and r²SCAN at one other k-point lined up the sheet and the film's middle by the potentials at their atoms. The insulator's edges are medians over 6 cells of the glass alone, which PET-MAD quenched and r²SCAN relaxed. They are from PBE0 with 1/ε∞ of exact exchange, in one snapshot of PET-MAD's zero-point and 300 K vibrations. The sheet is cut from the 2H crystal, as r²SCAN+rVV10 relaxes that. Its edges are the free sheet's in HSE06, each moved as spin–orbit coupling moves r²SCAN's. The code is our DFT code, but for the crystal, the spin–orbit shifts and the glass's ε∞, which are VASP's.", "check_against_measurements": {"summary": "This method failed its check, against 20 barriers for holes by photoemission on MoS₂ and WS₂ of one or more layers. A change of insulator was 1.31 eV off (root mean square), where 0.5 was allowed and predicting no change gives 1.28. The values were 1.0 eV off, and the worst, one each of TiO₂ and ZnO, 2.5 eV. Three changes of channel on silica were 0.95 eV off, against 0.57. Six conduction edges by internal photoemission were from 0.4 eV too low to 1.4 eV too high. These figures are from before hydrogen was tethered to the anions in the melt. The channel's gap, which the barrier for electrons subtracts, is unchecked, as are the density, the permittivity and the bonds.", "properties": {}}, "caveats": ["The barriers rest on the dipoles of the film's faces, which the potential and the assumed amount of hydrogen set, and the standard errors leave that out. The potential feels no long-range field, and nothing keeps a film unpolarised. So a stack's barriers are for the film's middle, between faces whose own can differ by 2 eV. An insulator that is grown on a sheet may meet it quite differently, and its screening of the sheet's gap isn't included.", "A stack has a gap if r²SCAN gives it over 0.3 eV at its one k-point. The others are averaged in, and the mean is unsound if they are the majority.", "By our own rule, a cell is partly crystallised if its cations' strongest Bragg peak is over half a perfect crystal's. Glassy ones have 0.15 to 0.4 of it, and some lie between.", "The hybrid's gaps of these glasses can miss those of real films by about 2 eV either way. Silica's is 9.9 eV against a measured 8.9 (Afanas'ev and Stesmans, 2000).", "The quick quench leaves defects in some films, such as molecules of water, or silicon with under four anions."], "this_stack": {"electron_barrier_ev": 3.688, "hole_barrier_ev": -0.385, "r2scan_gap_at_one_k_point_ev": 0.656}, "mean_of_all_stacks": {"electron_barrier_ev": 3.399, "hole_barrier_ev": -0.094, "percent_with_a_gap": 87.5}, "partly_crystallised": false, "strongest_bragg_peak_of_the_cations": 0.282, "closest_pair_across_without_hydrogen": {"atoms": "S–O", "angstrom": 2.65}, "hydrogens_on_no_anion": 0, "oxygens_with_two_or_more_hydrogens": 0, "quench_ps": 15.6, "structure_from_learned_potential": {"lattice_angstrom": [[11.0, 0.0, 0.0], [-5.5, 9.526, 0.0], [0.0, 0.0, 25.359]], "sites_fractional": [["Mo", 0.147, 0.6564, 0.0534], ["S", 0.8131, 0.3239, 0.9917], ["S", 0.8116, 0.3227, 0.115], ["Mo", 0.3134, 0.9891, 0.0536], ["S", 0.9789, 0.6556, 0.9927], ["S", 0.9796, 0.6553, 0.1151], ["Mo", 0.1476, 0.1566, 0.0538], ["S", 0.811, 0.8188, 0.9937], ["S", 0.8124, 0.8235, 0.1146], ["Mo", 0.3111, 0.4886, 0.053], ["S", 0.9814, 0.1599, 0.9931], ["S", 0.9797, 0.1574, 0.1143], ["Mo", 0.4781, 0.8221, 0.0519], ["S", 0.1449, 0.4894, 0.9922], ["S", 0.1462, 0.4905, 0.1151], ["Mo", 0.4791, 0.3222, 0.0535], ["S", 0.1468, 0.9891, 0.9928], ["S", 0.1473, 0.9899, 0.1153], ["Mo", 0.6431, 0.6531, 0.0536], ["S", 0.3128, 0.3224, 0.9921], ["S", 0.3136, 0.3238, 0.1148], ["Mo", 0.8129, 0.9898, 0.053], ["S", 0.4783, 0.6543, 0.9912], ["S", 0.4751, 0.656, 0.1135], ["Mo", 0.6465, 0.1574, 0.0529], ["S", 0.3128, 0.8231, 0.9913], ["S", 0.3141, 0.8234, 0.1146], ["Mo", 0.8122, 0.4882, 0.0535], ["S", 0.4792, 0.1568, 0.9929], ["S", 0.4797, 0.1557, 0.115], ["Mo", 0.9807, 0.8227, 0.0542], ["S", 0.6456, 0.488, 0.9917], ["S", 0.6454, 0.4871, 0.1146], ["Mo", 0.9788, 0.3249, 0.0538], ["S", 0.6472, 0.9904, 0.9909], ["S", 0.6447, 0.9889, 0.1125], ["La", 0.7086, 0.7974, 0.3941], ["O", 0.1759, 0.6125, 0.6667], ["Mg", 0.4397, 0.0468, 0.7287], ["La", 0.0123, 0.042, 0.7518], ["La", 0.1462, 0.9641, 0.6385], ["O", 0.2607, 0.7045, 0.5632], ["O", 0.5278, 0.5425, 0.7981], ["O", 0.6944, 0.2406, 0.5124], ["O", 0.4432, 0.2911, 0.4716], ["O", 0.9753, 0.1761, 0.8167], ["O", 0.6538, 0.9667, 0.2359], ["Mg", 0.1059, 0.1367, 0.8622], ["Mg", 0.6494, 0.7375, 0.8289], ["O", 0.2891, 0.7193, 0.2734], ["O", 0.033, 0.431, 0.558], ["Mg", 0.2592, 0.5138, 0.5609], ["O", 0.7628, 0.8762, 0.7695], ["Mg", 0.2909, 0.2209, 0.3076], ["Mg", 0.7566, 0.8577, 0.235], ["Mg", 0.562, 0.6237, 0.5072], ["O", 0.0031, 0.7807, 0.2587], ["La", 0.4307, 0.1094, 0.4203], ["O", 0.95, 0.979, 0.8971], ["O", 0.3536, 0.9589, 0.6606], ["O", 0.0384, 0.7598, 0.581], ["O", 0.625, 0.6637, 0.214], ["Mg", 0.0876, 0.979, 0.2686], ["O", 0.9223, 0.9722, 0.4335], ["O", 0.816, 0.5124, 0.2994], ["Mg", 0.909, 0.5534, 0.3765], ["La", 0.4188, 0.9824, 0.2783], ["La", 0.1116, 0.3465, 0.6755], ["La", 0.7217, 0.3254, 0.6991], ["O", 0.144, 0.7821, 0.8736], ["O", 0.8957, 0.1784, 0.3367], ["Mg", 0.3674, 0.311, 0.64], ["O", 0.0692, 0.5348, 0.3444], ["O", 0.7783, 0.2979, 0.8373], ["O", 0.2539, 0.6813, 0.4395], ["O", 0.627, 0.0225, 0.4098], ["O", 0.0636, 0.0271, 0.5658], ["O", 0.522, 0.4681, 0.6779], ["O", 0.5983, 0.8164, 0.4811], ["O", 0.4652, 0.6303, 0.5685], ["La", 0.3527, 0.6876, 0.7567], ["O", 0.9427, 0.1058, 0.6774], ["Mg", 0.4586, 0.7941, 0.5368], ["O", 0.4558, 0.2889, 0.3525], ["O", 0.7272, 0.2017, 0.6249], ["Mg", 0.8345, 0.6951, 0.3023], ["O", 0.8728, 0.5439, 0.6505], ["Mg", 0.3537, 0.7812, 0.636], ["O", 0.7889, 0.6773, 0.8518], ["Mg", 0.1347, 0.8228, 0.7853], ["O", 0.0178, 0.8246, 0.7222], ["La", 0.3792, 0.4325, 0.4041], ["Mg", 0.7407, 0.1844, 0.3692], ["O", 0.292, 0.0823, 0.2591], ["Mg", 0.0816, 0.3607, 0.324], ["O", 0.7955, 0.5103, 0.7612], ["O", 0.4459, 0.686, 0.3668], ["La", 0.7131, 0.4505, 0.4765], ["La", 0.8595, 0.9096, 0.525], ["O", 0.442, 0.9528, 0.4941], ["Mg", 0.849, 0.26, 0.5614], ["O", 0.2443, 0.3577, 0.6021], ["O", 0.8332, 0.0936, 0.5281], ["La", 0.7029, 0.9754, 0.6636], ["La", 0.7038, 0.0623, 0.8166], ["O", 0.1208, 0.9804, 0.8223], ["Mg", 0.3441, 0.1125, 0.8212], ["O", 0.2004, 0.9914, 0.4529], ["Mg", 0.9776, 0.827, 0.8726], ["Mg", 0.3372, 0.4434, 0.8308], ["Mg", 0.6692, 0.0476, 0.484], ["O", 0.9017, 0.7346, 0.3756], ["O", 0.644, 0.1748, 0.3005], ["O", 0.1137, 0.0643, 0.3408], ["O", 0.1271, 0.3212, 0.399], ["O", 0.3387, 0.9249, 0.7863], ["O", 0.9463, 0.0237, 0.2348], ["O", 0.5409, 0.9157, 0.5965], ["O", 0.981, 0.3396, 0.2466], ["O", 0.4889, 0.2376, 0.7632], ["O", 0.7426, 0.3558, 0.3946], ["La", 0.238, 0.2175, 0.5232], ["Mg", 0.0022, 0.1262, 0.3818], ["La", 0.7574, 0.6772, 0.7246], ["Mg", 0.8043, 0.1549, 0.2687], ["Mg", 0.0121, 0.5913, 0.7101], ["La", 0.5137, 0.1012, 0.5756], ["Mg", 0.0547, 0.9198, 0.3971], ["O", 0.3501, 0.9074, 0.3643], ["O", 0.2832, 0.4014, 0.3036], ["O", 0.3048, 0.261, 0.8462], ["La", 0.4444, 0.6301, 0.2776], ["O", 0.5183, 0.8234, 0.8367], ["Mg", 0.6479, 0.3476, 0.3255], ["O", 0.2381, 0.2029, 0.6996], ["La", 0.1622, 0.7883, 0.4971], ["La", 0.011, 0.4106, 0.8113], ["O", 0.3522, 0.1703, 0.592], ["Mg", 0.4556, 0.8361, 0.4258], ["La", 0.0348, 0.5973, 0.2552], ["O", 0.7045, 0.7681, 0.3045], ["O", 0.6025, 0.5788, 0.4355], ["O", 0.2508, 0.4395, 0.7593], ["Mg", 0.0627, 0.5961, 0.602], ["Mg", 0.541, 0.6342, 0.6362], ["O", 0.6352, 0.079, 0.7332], ["Mg", 0.3646, 0.8679, 0.8581], ["O", 0.9428, 0.3767, 0.7234], ["O", 0.7364, 0.6344, 0.5348], ["O", 0.1214, 0.6397, 0.7755], ["O", 0.2407, 0.5312, 0.8639], ["La", 0.0783, 0.4509, 0.4579], ["O", 0.7534, 0.7626, 0.6399], ["O", 0.4841, 0.7441, 0.6832], ["O", 0.4676, 0.0723, 0.8714], ["Mg", 0.2584, 0.6976, 0.3579], ["Mg", 0.405, 0.3621, 0.7427], ["O", 0.2801, 0.4438, 0.4895], ["O", 0.9607, 0.58, 0.457], ["La", 0.6659, 0.4332, 0.8354], ["Mg", 0.8355, 0.6593, 0.6011], ["H", 0.6367, 0.9762, 0.1991], ["H", 0.9761, 0.0638, 0.2002], ["H", 0.0272, 0.3264, 0.2168], ["H", 0.6142, 0.6223, 0.1799], ["H", 0.8947, 0.9783, 0.9262], ["H", 0.115, 0.6923, 0.8895], ["H", 0.4899, 0.1094, 0.9066], ["H", 0.2506, 0.5483, 0.9013]]}, "structure_after_r2scan": {"lattice_angstrom": [[11.0, 0.0, 0.0], [-5.5, 9.526, 0.0], [0.0, 0.0, 25.359]], "sites_fractional": [["Mo", 0.1302, 0.6757, 0.0523], ["S", 0.7967, 0.342, 0.9898], ["S", 0.7968, 0.3423, 0.1138], ["Mo", 0.2983, 0.0085, 0.0538], ["S", 0.9637, 0.676, 0.9904], ["S", 0.963, 0.6744, 0.1139], ["Mo", 0.1306, 0.1744, 0.0525], ["S", 0.7955, 0.8393, 0.9911], ["S", 0.796, 0.8413, 0.1132], ["Mo", 0.2957, 0.508, 0.0515], ["S", 0.9647, 0.1756, 0.9906], ["S", 0.963, 0.175, 0.1134], ["Mo", 0.4625, 0.8404, 0.0514], ["S", 0.1284, 0.5088, 0.9905], ["S", 0.1296, 0.5084, 0.1138], ["Mo", 0.4626, 0.3414, 0.0525], ["S", 0.1341, 0.0083, 0.9921], ["S", 0.1303, 0.0081, 0.115], ["Mo", 0.6284, 0.6742, 0.0519], ["S", 0.2962, 0.3407, 0.9904], ["S", 0.2964, 0.3424, 0.114], ["Mo", 0.7974, 0.008, 0.0516], ["S", 0.4624, 0.6741, 0.9894], ["S", 0.4612, 0.674, 0.1128], ["Mo", 0.6307, 0.1765, 0.0518], ["S", 0.2971, 0.8428, 0.9908], ["S", 0.2978, 0.8405, 0.1145], ["Mo", 0.7969, 0.5082, 0.0517], ["S", 0.4622, 0.1754, 0.9915], ["S", 0.4654, 0.1764, 0.1147], ["Mo", 0.9642, 0.8423, 0.0524], ["S", 0.6289, 0.5071, 0.9901], ["S", 0.6305, 0.5082, 0.1129], ["Mo", 0.9626, 0.3418, 0.0521], ["S", 0.6304, 0.0087, 0.9899], ["S", 0.6295, 0.0083, 0.1121], ["La", 0.7101, 0.7937, 0.3947], ["O", 0.1808, 0.5996, 0.6662], ["Mg", 0.4409, 0.0396, 0.7277], ["La", 0.0196, 0.0403, 0.7524], ["La", 0.1437, 0.9571, 0.6375], ["O", 0.257, 0.6923, 0.561], ["O", 0.5331, 0.5377, 0.7977], ["O", 0.706, 0.2311, 0.5097], ["O", 0.4513, 0.287, 0.4729], ["O", 0.9811, 0.1662, 0.8225], ["O", 0.6607, 0.9733, 0.2355], ["Mg", 0.1178, 0.132, 0.864], ["Mg", 0.6513, 0.7296, 0.8306], ["O", 0.2939, 0.7192, 0.2721], ["O", 0.0385, 0.4141, 0.5595], ["Mg", 0.2685, 0.51, 0.5632], ["O", 0.7708, 0.871, 0.7739], ["Mg", 0.2926, 0.2169, 0.3059], ["Mg", 0.7558, 0.8589, 0.2368], ["Mg", 0.545, 0.6023, 0.5069], ["O", 0.0025, 0.7762, 0.2554], ["La", 0.4419, 0.1071, 0.4213], ["O", 0.9762, 0.9812, 0.9093], ["O", 0.3424, 0.9454, 0.6624], ["O", 0.035, 0.7471, 0.5807], ["O", 0.6097, 0.6838, 0.2034], ["Mg", 0.0898, 0.9749, 0.2661], ["O", 0.924, 0.9698, 0.4339], ["O", 0.8184, 0.5087, 0.2987], ["Mg", 0.9153, 0.5503, 0.3787], ["La", 0.4225, 0.9845, 0.2788], ["La", 0.1162, 0.3377, 0.6743], ["La", 0.7259, 0.3209, 0.7], ["O", 0.1481, 0.7757, 0.8764], ["O", 0.9023, 0.1797, 0.3357], ["Mg", 0.3729, 0.3016, 0.6393], ["O", 0.0742, 0.534, 0.3439], ["O", 0.7826, 0.2903, 0.8393], ["O", 0.2572, 0.6857, 0.4383], ["O", 0.6376, 0.0137, 0.4101], ["O", 0.068, 0.0117, 0.5596], ["O", 0.5317, 0.4591, 0.6765], ["O", 0.5953, 0.804, 0.4805], ["O", 0.4713, 0.633, 0.5714], ["La", 0.3596, 0.6776, 0.7564], ["O", 0.9494, 0.097, 0.6764], ["Mg", 0.4586, 0.7886, 0.5372], ["O", 0.4573, 0.2815, 0.3512], ["O", 0.7279, 0.1995, 0.6253], ["Mg", 0.8442, 0.6945, 0.3041], ["O", 0.8791, 0.5352, 0.6523], ["Mg", 0.3536, 0.7739, 0.6366], ["O", 0.789, 0.6757, 0.8603], ["Mg", 0.1422, 0.8203, 0.7839], ["O", 0.0213, 0.8241, 0.7239], ["La", 0.3876, 0.427, 0.4034], ["Mg", 0.7473, 0.1809, 0.3709], ["O", 0.2935, 0.0828, 0.2544], ["Mg", 0.0875, 0.3606, 0.3267], ["O", 0.8044, 0.5105, 0.7638], ["O", 0.4475, 0.6822, 0.3665], ["La", 0.718, 0.4443, 0.4779], ["La", 0.8546, 0.8863, 0.5261], ["O", 0.4461, 0.9479, 0.4937], ["Mg", 0.8515, 0.2468, 0.5626], ["O", 0.2515, 0.3503, 0.6018], ["O", 0.809, 0.0567, 0.5429], ["La", 0.7091, 0.9729, 0.6571], ["La", 0.7036, 0.0536, 0.8128], ["O", 0.1278, 0.9762, 0.8241], ["Mg", 0.3531, 0.108, 0.8227], ["O", 0.2095, 0.9945, 0.4514], ["Mg", 0.984, 0.8226, 0.8729], ["Mg", 0.3438, 0.434, 0.8317], ["Mg", 0.6739, 0.0343, 0.4857], ["O", 0.9136, 0.7337, 0.3758], ["O", 0.6471, 0.1725, 0.3021], ["O", 0.113, 0.0603, 0.3385], ["O", 0.1314, 0.318, 0.4021], ["O", 0.3465, 0.9246, 0.7877], ["O", 0.9488, 0.0153, 0.2308], ["O", 0.5286, 0.9103, 0.5976], ["O", 0.9793, 0.3373, 0.2431], ["O", 0.4963, 0.2346, 0.765], ["O", 0.7467, 0.3523, 0.3946], ["La", 0.2409, 0.2105, 0.5212], ["Mg", 0.0054, 0.124, 0.3819], ["La", 0.7657, 0.6777, 0.7247], ["Mg", 0.8065, 0.1606, 0.2691], ["Mg", 0.0193, 0.5803, 0.711], ["La", 0.5186, 0.1005, 0.5735], ["Mg", 0.062, 0.9206, 0.3965], ["O", 0.3559, 0.9089, 0.3624], ["O", 0.2824, 0.3965, 0.3025], ["O", 0.3187, 0.2567, 0.8536], ["La", 0.4423, 0.6256, 0.2787], ["O", 0.5216, 0.8152, 0.8392], ["Mg", 0.6521, 0.3451, 0.3266], ["O", 0.2465, 0.1991, 0.7003], ["La", 0.1639, 0.7909, 0.498], ["La", 0.0178, 0.4024, 0.8129], ["O", 0.3501, 0.1588, 0.5904], ["Mg", 0.4598, 0.8303, 0.4269], ["La", 0.0367, 0.592, 0.2562], ["O", 0.7062, 0.7565, 0.3028], ["O", 0.6106, 0.5745, 0.4342], ["O", 0.2538, 0.4283, 0.7611], ["Mg", 0.0651, 0.5856, 0.6012], ["Mg", 0.5488, 0.6275, 0.6366], ["O", 0.6361, 0.07, 0.7308], ["Mg", 0.369, 0.8613, 0.8576], ["O", 0.9472, 0.3665, 0.7261], ["O", 0.7244, 0.6135, 0.5375], ["O", 0.1303, 0.6363, 0.7765], ["O", 0.2466, 0.5192, 0.8668], ["La", 0.0965, 0.4599, 0.4613], ["O", 0.7621, 0.7584, 0.6391], ["O", 0.4932, 0.7384, 0.6841], ["O", 0.4713, 0.0631, 0.8742], ["Mg", 0.2619, 0.6997, 0.358], ["Mg", 0.4141, 0.3584, 0.7414], ["O", 0.3096, 0.4577, 0.4902], ["O", 0.9657, 0.5768, 0.4591], ["La", 0.6701, 0.4256, 0.835], ["Mg", 0.8342, 0.6436, 0.6021], ["H", 0.6406, 0.9796, 0.1988], ["H", 0.9794, 0.0663, 0.1982], ["H", 0.0347, 0.319, 0.2183], ["H", 0.6359, 0.6151, 0.1942], ["H", 0.8878, 0.9777, 0.9046], ["H", 0.1164, 0.6794, 0.8858], ["H", 0.5009, 0.1077, 0.908], ["H", 0.2729, 0.5528, 0.9022]]}, "definitions": "The barrier for holes is the channel's valence edge less the insulator's, and that for electrons is the insulator's conduction edge less the channel's. By our own rule, the glass's valence edge passes over one filled level for every 20 anions, which in oxides usually puts it 0.2 to 0.7 eV under the highest, and with nitrogen can put it further. Its conduction edge passes over up to as many empty levels that are spread over fewer than ten atoms.", "run_times": ["r²SCAN and HSE06 on the channel in our DFT code, 2 runs (3 to 12 atoms): 8 to 30 s each on 16 vCPUs (AMD EPYC, Intel Xeon).", "melt, quench and vibrations of the glass with PET-MAD, 6 runs (110 atoms): 2,169 to 2,348 s each on 4 vCPUs (AMD EPYC).", "r²SCAN relaxation of the glass in our DFT code, 6 runs (110 atoms): 108 to 551 s each on 16 vCPUs (AMD EPYC).", "levels of the glass in our DFT code, once with HSE06 and twice with dielectric-dependent PBE0, 6 runs (110 atoms): 311 to 497 s each on 16 vCPUs (AMD EPYC).", "melt and quench of the film with PET-MAD, 16 runs (133 atoms): 768 to 2,721 s each on 4 vCPUs (AMD EPYC, Intel Xeon).", "relaxation of the sheet on the film with PET-MAD and D3, 16 runs (169 atoms): 259 to 857 s each on 4 vCPUs (AMD EPYC, Intel Xeon).", "r²SCAN+rVV10 relaxation of the stack in our DFT code, 16 runs (169 atoms): 80 to 221 s each on 16 vCPUs (AMD EPYC, Intel Xeon)."]}